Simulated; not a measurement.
{"formula": "Sc2AsP", "space_group": "P6_3/mmc", "property": "band gap", "method": {"name": "HSE06, without phonons or spin–orbit coupling", "program": "dft", "known_error": "In our tests HSE06 closed several narrow gaps, of up to 0.3 eV, and an optical one of 0.75 eV. A zero can also be false where the real crystal has a lower symmetry."}, "caution": "The crystal's structure or ground state is in some doubt; see the notes after the results.", "structure": {"cell": {"a": 3.804, "c": 12.723}, "sites": [["Sc", "4f", "1/3", "2/3", 0.6184], ["As", "2c", "1/3", "2/3", 0.25], ["P", "2a", 0, 0, 0]], "relaxed_in": "r²SCAN", "starting_structure": "a calculated one from the Alexandria database"}, "values": {"band_gap_eV": 0.0}, "ground_state": {"method": "r²SCAN", "program": "dft", "energy_above_hull_meV_per_atom": 37, "band_gap_eV": 0.0, "magnetic_order": "none"}, "notes_on_the_results": {"notes": ["The remaining notes are on the crystal's structure and ground state.", "Another structure of this formula, one from Alexandria in space group R-3m, lies 34 meV per atom below the crystal."]}, "run_times": {"this_property": ["HSE06 single point with band energies (8 atoms, 147 k-points, bands at 2 k-points): 32 s on 16 vCPUs (Intel Xeon)."]}}